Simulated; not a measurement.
{"material": "amorphous Si₆₀Al₂₇B₁₃ oxide", "family": "silicate glasses and oxynitrides", "design": {"base": "Si", "second": "Al", "second_percent": 27, "third": "B", "third_percent": 13, "fourth": null, "fourth_percent": 0, "nitrogen": 0}, "nominal_atomic_percent": {"Al": 9.64, "B": 4.64, "O": 64.29, "Si": 21.43}, "method": "One cell of this glass, which learned potentials quenched from the melt and DFT then relaxed. One cell's values scatter about the glass's. Springs kept the hot anions from pairing. So fast a quench leaves more disorder than a real glass has, and the composition may really crystallise or unmix. VASP then calculated the cells in r²SCAN+rVV10 at one k-point, without spin. A cell counts as relaxed if no force is over 0.15 eV/Å. A learned potential proposes how the ions follow a strain or a field, and directions in which it slides are pinned. That can leave one cell's modulus a fifth too high. The moduli are Voigt's averages, an upper bound. Neighbours are counted within 1.32 times the cation's usual distance to its three nearest anions, and their means are over the cations. The mean bond length averages each kind of bond's median. The formation energy is from the elements' crystals and molecules, whose runs had their own cutoff and k-meshes, with no correction. The electrons' responses are plain r²SCAN's. The spectrum is of independent electrons on a finer mesh, with the empty bands raised by HSE06's shift. Tauc's line is fitted where α is 30,000 to 200,000 per cm, and no gap is given where it ends well below the cells' lowest transitions. The index is at 633 nm, from ε∞ in a finite field, with that spectrum's dispersion.", "check_against_measurements": {"summary": "Against measurements on dense films and bulk glasses of oxides and oxynitrides, this method's mean error, and its root-mean-square error in a change, were: density 1% low and 5% (45 cases); Young's modulus 18% low and 21% (29 cases); index 1% high and 3% (34 cases); dielectric constant κ 3% low and 37% (76 cases); Tauc gap 13% low and 23% (31 cases, and 1 with no value). Over amorphous materials of all sorts, they were 1% high and 2% for 50 bond lengths, and 1% high and 13% for 53 coordination numbers. No formation energy or thermal conductivity was compared.", "properties": {"density": {"bar": "met", "least_change_taken_as_resolved": "12%"}, "Young's modulus": {"bar": "missed, with an error in a change of 21% (23% among films), against a bar of 11% and 64% for predicting no change", "least_change_taken_as_resolved": "26%"}, "refractive index": {"bar": "missed, with an error in a change of 4.1% among films, against a bar of 3.5% and 19% for predicting no change", "least_change_taken_as_resolved": "7%"}, "dielectric constant κ": {"bar": "missed, with an error in a change of 37% (45% among films), against a bar of 15% and 90% for predicting no change", "least_change_taken_as_resolved": "45%"}, "Tauc gap": {"bar": "missed, with an error in a change of 23%, against a bar of 9% and 39% for predicting no change", "least_change_taken_as_resolved": "26%"}, "mean bond length": {"bar": "missed, with an error in a change of 2.7% among films, against a bar of 2% and 22% for predicting no change", "least_change_taken_as_resolved": "4%"}, "mean coordination number": {"bar": "missed, with an error in a change of 13% (15% among films), against a bar of 10% and 69% for predicting no change", "least_change_taken_as_resolved": "17%"}}}, "atoms_in_the_cell": {"Al": 9, "B": 5, "O": 63, "Si": 21}, "density_g_per_cm3": 2.22, "youngs_modulus_gpa": 56.226, "mean_coordination": 3.857, "mean_bond_length_angstrom": 1.623, "formation_energy_ev_per_atom": -2.918, "bulk_modulus_gpa": 41.312, "shear_modulus_gpa": 22.081, "failures": [], "structure_from_the_learned_potential": {"cubic_cell_side_angstrom": 11.25, "positions_angstrom": {"Al": [[10.157, 2.63, 1.311], [3.093, 2.355, 8.788], [5.514, 1.419, 5.492], [5.738, 4.728, 1.235], [1.889, 5.126, 9.887], [4.347, 2.023, 2.405], [4.686, 6.215, 9.925], [4.884, 7.986, 7.473], [0.37, 5.404, 1.545]], "B": [[0.88, 3.362, 10.844], [7.556, 1.808, 0.149], [10.678, 9.755, 11.068], [8.304, 6.134, 4.8], [3.038, 5.8, 7.552]], "O": [[9.163, 8.722, 2.839], [8.712, 2.405, 0.406], [3.039, 10.459, 6.438], [3.059, 9.551, 10.78], [4.246, 6.372, 8.13], [7.39, 4.786, 1.633], [9.118, 8.635, 7.763], [0.597, 9.08, 0.099], [0.269, 2.412, 0.227], [5.193, 3.181, 1.596], [6.439, 2.825, 5.817], [1.946, 3.297, 9.92], [6.566, 7.998, 7.429], [10.487, 1.95, 2.858], [6.572, 2.313, 10.58], [8.946, 6.807, 1.112], [11.186, 6.902, 2.289], [4.587, 3.211, 9.046], [5.714, 4.916, 10.576], [1.953, 5.833, 8.362], [9.066, 3.526, 6.184], [4.981, 0.361, 2.093], [5.514, 10.342, 10.894], [8.395, 7.102, 5.753], [2.616, 2.163, 2.38], [3.158, 5.906, 10.804], [3.904, 8.072, 6.066], [2.15, 10.235, 1.974], [8.346, 6.24, 8.25], [2.965, 5.171, 6.358], [4.664, 6.039, 1.638], [8.926, 0.087, 7.822], [4.445, 9.595, 8.465], [5.106, 7.855, 10.165], [4.405, 9.772, 4.129], [8.764, 0.056, 3.016], [10.067, 4.448, 1.536], [9.806, 0.837, 5.272], [10.255, 9.869, 9.776], [5.088, 0.649, 6.987], [7.476, 5.051, 4.917], [6.384, 9.773, 2.229], [2.609, 7.75, 1.326], [1.958, 9.177, 4.432], [0.594, 4.786, 11.011], [11.135, 10.265, 3.224], [1.899, 3.213, 4.753], [8.678, 5.032, 10.551], [2.061, 5.236, 1.884], [3.2, 0.623, 8.834], [6.33, 0.254, 4.45], [4.146, 1.823, 4.29], [11.034, 10.494, 7.208], [9.926, 10.292, 0.825], [7.309, 0.581, 0.722], [0.383, 4.307, 6.519], [2.468, 2.784, 7.256], [1.768, 0.516, 4.228], [7.202, 3.958, 8.649], [10.83, 1.96, 7.371], [9.069, 6.246, 3.689], [9.932, 4.143, 8.527], [8.216, 2.544, 3.953]], "Si": [[9.738, 10.164, 2.444], [7.754, 3.478, 5.213], [8.075, 7.499, 7.287], [3.913, 11.067, 7.654], [5.577, 10.583, 3.42], [1.448, 10.373, 3.451], [6.022, 3.508, 9.662], [8.699, 5.227, 0.885], [8.539, 4.834, 8.978], [1.927, 3.867, 6.234], [2.474, 1.944, 3.96], [3.32, 9.34, 5.287], [9.324, 1.368, 3.809], [2.072, 9.162, 0.763], [10.37, 3.493, 7.111], [9.627, 7.224, 2.534], [10.159, 0.598, 6.818], [6.101, 10.868, 1.036], [4.511, 9.339, 10.141], [9.816, 9.992, 8.229], [3.137, 6.229, 1.263]]}}, "structure_relaxed_by_dft": {"cubic_cell_side_angstrom": 11.233, "positions_angstrom": {"Al": [[10.154, 2.627, 1.315], [3.081, 2.362, 8.762], [5.493, 1.422, 5.482], [5.73, 4.709, 1.228], [1.879, 5.134, 9.856], [4.329, 2.01, 2.385], [4.683, 6.187, 9.901], [4.876, 7.966, 7.475], [0.369, 5.409, 1.53]], "B": [[0.876, 3.367, 10.816], [7.557, 1.797, 0.153], [10.664, 9.751, 11.055], [8.294, 6.139, 4.793], [3.03, 5.805, 7.519]], "O": [[9.128, 8.718, 2.831], [8.714, 2.394, 0.417], [3.015, 10.439, 6.44], [3.062, 9.529, 10.767], [4.248, 6.347, 8.114], [7.377, 4.75, 1.642], [9.101, 8.632, 7.76], [0.598, 9.075, 0.112], [0.274, 2.415, 0.225], [5.162, 3.161, 1.551], [6.421, 2.826, 5.81], [1.936, 3.308, 9.882], [6.556, 7.979, 7.433], [10.492, 1.962, 2.867], [6.578, 2.3, 10.557], [8.9, 6.798, 1.114], [11.161, 6.915, 2.252], [4.577, 3.208, 9.038], [5.717, 4.903, 10.563], [1.948, 5.848, 8.335], [9.053, 3.524, 6.193], [4.971, 0.35, 2.092], [5.521, 10.309, 10.883], [8.386, 7.117, 5.738], [2.601, 2.141, 2.356], [3.161, 5.877, 10.789], [3.888, 8.05, 6.076], [2.16, 10.212, 1.984], [8.359, 6.225, 8.224], [2.957, 5.178, 6.32], [4.666, 6.021, 1.647], [8.923, 0.102, 7.817], [4.442, 9.584, 8.454], [5.096, 7.827, 10.138], [4.381, 9.754, 4.133], [8.749, 0.075, 3.014], [10.057, 4.447, 1.538], [9.801, 0.839, 5.268], [10.247, 9.863, 9.763], [5.071, 0.646, 6.975], [7.467, 5.055, 4.925], [6.375, 9.74, 2.239], [2.601, 7.723, 1.319], [1.937, 9.147, 4.437], [0.588, 4.802, 10.986], [11.113, 10.249, 3.22], [1.887, 3.215, 4.721], [8.663, 5.022, 10.54], [2.052, 5.213, 1.888], [3.175, 0.628, 8.826], [6.314, 0.253, 4.45], [4.137, 1.824, 4.268], [11.031, 10.476, 7.197], [9.905, 10.291, 0.826], [7.298, 0.574, 0.734], [0.382, 4.311, 6.497], [2.474, 2.789, 7.223], [1.766, 0.509, 4.227], [7.199, 3.947, 8.628], [10.839, 1.96, 7.362], [9.068, 6.237, 3.683], [9.933, 4.126, 8.533], [8.211, 2.558, 3.957]], "Si": [[9.714, 10.157, 2.442], [7.741, 3.485, 5.222], [8.067, 7.493, 7.277], [3.896, 11.049, 7.651], [5.561, 10.557, 3.426], [1.442, 10.348, 3.453], [6.02, 3.495, 9.646], [8.679, 5.211, 0.892], [8.535, 4.824, 8.965], [1.925, 3.872, 6.201], [2.461, 1.938, 3.94], [3.299, 9.314, 5.293], [9.319, 1.381, 3.811], [2.074, 9.144, 0.767], [10.365, 3.489, 7.108], [9.602, 7.221, 2.525], [10.159, 0.601, 6.813], [6.098, 10.836, 1.043], [4.512, 9.315, 10.125], [9.808, 9.982, 8.221], [3.137, 6.203, 1.266]]}}, "run_times": ["melt and quench on the learned potential PET-MAD-S 1.6, 6 runs (98 atoms): 4,303 to 10,274 s each on 4 vCPUs (AMD EPYC, Intel Xeon).", "r²SCAN+rVV10 relaxation in VASP, 6 runs (98 atoms): 198 to 722 s each on 16 vCPUs (AMD EPYC, Intel Xeon).", "r²SCAN response to a field in VASP, 3 runs (98 atoms): 831 to 1,551 s each on 16 vCPUs (AMD EPYC, Intel Xeon).", "r²SCAN+rVV10 force constants in VASP, 3 runs (98 atoms): 342 to 700 s each on 16 vCPUs (AMD EPYC, Intel Xeon).", "r²SCAN+rVV10 elastic constants in VASP, 5 runs (98 atoms): 583 to 1,071 s each on 16 vCPUs (AMD EPYC, Intel Xeon).", "HSE06 levels in VASP, 3 runs (98 atoms): 135 to 148 s each on 16 vCPUs (AMD EPYC).", "r²SCAN optical spectrum in VASP, 3 runs (98 atoms): 440 to 607 s each on 16 vCPUs (AMD EPYC, Intel Xeon).", "r²SCAN response to a field in VASP (again, by damped steps, as the Born charges had missed their sum rule) (98 atoms): 1,138 s on 16 vCPUs (Intel Xeon)."]}